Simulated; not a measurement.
{"title": "The residual resistivity of Ir (fcc) with V on sites of Ir, 2.9 for each 100 of all its sites", "composition, at.%": {"Ir": 97.1, "V": 2.9}, "the perfect crystal": "Ir (fcc), Fm-3m (225)", "series": ["The residual resistivity of Ir (fcc) with V on sites of Ir", "The residual resistivity of Ir (fcc) with defects, about 3 for each 100 of all the crystal's sites", "The residual resistivity of metals with V on sites of the host, about 3 for each 100 of all the crystal's sites"], "method": "The Kubo–Greenwood formula, summed by our own script on the levels and velocities of plane-wave PAW DFT in VASP 6.6.1, in r²SCAN, PBEsol and LDA, all on structures that PBEsol relaxed at 400 eV on 2×2×2 k-points. Each method has one self-consistent run on each cell, on 8 other inequivalent k-points, at 400 eV, with a Gaussian smearing of 0.1 eV and the PBE PAW datasets V_pv and Ir. These cells have no spin, since PBEsol, begun with parallel moments, had kept none over 0.15 μB by the end of its relaxation, though its iterations can lose weak ones. A periodic cell conducts perfectly by itself, so each one's conductivity, as a mean over directions, was summed with an added scattering rate η of 0.1 to 0.5 eV (a Lorentzian's half width), and fitted to 1/(ρ + aη) + cη. The result is the cells' mean ρ, and the extrapolation is our own. The atoms are at rest, so it leaves out phonons, as well as grain boundaries, surfaces, spin–orbit coupling and localisation beyond the cell.", "structures found by": "Three supercells of different shapes each had 208 Ir sites. In each, 6 random Ir atoms were replaced by V. Each cell was shaken and relaxed on the learned potential PET-MAD, and PBEsol then relaxed its atoms and its cell. The disorder is frozen in, and wasn't annealed. We didn't calculate whether the crystal would hold so much, or would hold it in this form, so a real film may instead have other defects, clusters or a second phase.", "our tests": "We compared about 680 of our results with about 3 defects for each 100 sites, in PBEsol, with the dilute limit by another method and program, which they needn't match exactly. In hosts with ample carriers, about 530 defects with no spin gave a median of 0.99 times that limit, with four fifths between 0.78 and 1.22 times, and all between 0.3 and 2.5. Another 70 weak scatterers, whose limit is under 5 µΩ·cm, gave 0.8 to 2.3 times, and 34 that were run with spin 0.2 to 1.9. In semimetals and other hosts with few carriers, 46 gave 0.1 to 3.3 times. That leaves out the cases that we call unresolved and ten whose guests lay in another place, and no larger amount was compared. The functionals share these errors, so their spread is no bound on them.", "lab check": "This method narrowly passed its lab check on crystals. r²SCAN (or PBEsol, for three with moments) was off by a factor of 1.32 on average, where our limit for passing is 1.35, against the measured residual resistivities of 21 crystals with 2 to 26% of vacancies or solutes. It gave 0.6 to 1.3 times the measured value, but 3.5 times for one nitride whose perfect crystal is unstable. It put in the right order all ten pairs that differ only in amount, and whose measured values differ by over 20%. None had interstitials or exchanged atoms, and none was of NiAl, TiN, Ru, Mo, Rh or Ir.", "doubts": ["Spin–orbit coupling, which these values lack, raised the resistivity of a lone defect of their sort by 25% in our other runs."], "results": {"r²SCAN": {"the residual resistivity, in µΩ·cm": 6.9, "the same from each cell alone, µΩ·cm": [6.4, 7.3, 6.9], "the same from η of 0.2 to 0.6 eV, µΩ·cm": 7.4, "the same for the perfect crystal, which should give zero, µΩ·cm": 0.1, "states at the Fermi level, per eV and atom": 0.85, "the perfect crystal's states there": 0.81}, "PBEsol": {"the residual resistivity, in µΩ·cm": 6.4, "the same from each cell alone, µΩ·cm": [5.9, 6.9, 6.4], "the same from η of 0.2 to 0.6 eV, µΩ·cm": 6.9, "the same for the perfect crystal, which should give zero, µΩ·cm": 0.1, "states at the Fermi level, per eV and atom": 0.89, "the perfect crystal's states there": 0.84}, "LDA": {"the residual resistivity, in µΩ·cm": 6.4, "the same from each cell alone, µΩ·cm": [6.0, 6.9, 6.4], "the same from η of 0.2 to 0.6 eV, µΩ·cm": 7.0, "the same for the perfect crystal, which should give zero, µΩ·cm": 0.1, "states at the Fermi level, per eV and atom": 0.88, "the perfect crystal's states there": 0.84}}, "the methods' range, as % of their mean": 8, "the resistivity over the number of defects for each 100 of all the sites, µΩ·cm": {"r²SCAN": 2.4, "PBEsol": 2.2, "LDA": 2.2}, "each element's rough share of the states at the Fermi level within the atoms' spheres, in r²SCAN, %": {"Ir": 97, "V": 3}, "the relaxed cells, in PBEsol": {"density, g/cm³": 22.2, "the perfect crystal's density, g/cm³": 22.6, "swelling over the perfect crystal with as many sites, % by volume (unsure by 0.5 points or more)": -0.3, "the largest principal strain of any cell against the perfect crystal, at equal volumes, % (unsure by up to 2 points)": 0.1, "rms move of the atoms from their sites, Å": 0.02, "shortest and typical distance from an atom of the first element to the nearest of the second, Å": {"V–V": [2.8, 4.49], "V–Ir": [2.62, 2.65], "Ir–Ir": [2.63, 2.69]}}, "the first cell": {"vectors, Å": [[3.834, -9.577, 9.579], [3.829, -7.663, -11.494], [13.403, 5.743, 0.003]], "atoms, Å": [["V", 15.31, -0.01, -3.84], ["V", 11.49, -7.65, 7.66], ["V", 3.83, -1.96, -1.93], ["V", 11.5, 1.92, 1.93], ["V", 3.83, 0.07, 0.0], ["V", 3.82, -1.95, 1.93], ["Ir", 17.22, -3.85, -9.57], ["Ir", 17.22, -5.75, -7.69], ["Ir", 17.23, -7.66, -5.76], ["Ir", 15.32, -11.5, -3.83], ["Ir", 17.23, -9.59, -3.83], ["Ir", 19.15, -7.67, -3.83], ["Ir", 15.33, -13.42, -1.94], ["Ir", 17.24, -11.51, -1.91], ["Ir", 19.15, -9.59, -1.91], ["Ir", 11.49, -5.75, -9.58], ["Ir", 13.42, -3.86, -9.58], ["Ir", 15.32, -1.93, -9.58], ["Ir", 9.56, -9.58, -7.69], ["Ir", 11.5, -7.66, -7.66], ["Ir", 13.42, -5.75, -7.69], ["Ir", 15.32, -3.87, -7.7], ["Ir", 9.57, -11.5, -5.75], ["Ir", 11.5, -9.58, -5.74], ["Ir", 13.4, -7.66, -5.75], ["Ir", 15.32, -5.75, -5.75], ["Ir", 17.22, -3.83, -5.74], ["Ir", 9.58, -13.42, -3.83], ["Ir", 11.48, -11.49, -3.83], ["Ir", 13.4, -9.58, -3.83], ["Ir", 15.31, -7.67, -3.84], ["Ir", 17.23, -5.75, -3.83], ["Ir", 9.59, -15.35, -1.91], ["Ir", 11.49, -13.42, -1.92], ["Ir", 13.4, -11.51, -1.92], ["Ir", 15.32, -9.58, -1.92], ["Ir", 17.23, -7.67, -1.91], ["Ir", 15.31, -11.48, 0.01], ["Ir", 17.24, -9.59, 0.01], ["Ir", 19.15, -7.67, 0.02], ["Ir", 5.82, -7.69, -9.61], ["Ir", 7.65, -5.78, -9.59], ["Ir", 9.58, -3.84, -9.58], ["Ir", 5.75, -9.58, -7.69], ["Ir", 7.66, -7.69, -7.69], ["Ir", 9.57, -5.75, -7.67], ["Ir", 11.49, -3.83, -7.67], ["Ir", 13.41, -1.92, -7.66], ["Ir", 15.31, -0.01, -7.65], ["Ir", 5.76, -11.5, -5.75], ["Ir", 7.66, -9.58, -5.76], ["Ir", 9.58, -7.67, -5.76], ["Ir", 11.48, -5.75, -5.74], ["Ir", 13.41, -3.83, -5.75], ["Ir", 15.32, -1.88, -5.71], ["Ir", 7.66, -11.49, -3.84], ["Ir", 9.58, -9.58, -3.84], ["Ir", 11.49, -7.66, -3.83], ["Ir", 13.41, -5.74, -3.84], ["Ir", 15.32, -3.83, -3.83], ["Ir", 7.65, -13.4, -1.91], ["Ir", 9.57, -11.5, -1.92], ["Ir", 11.49, -9.58, -1.91], ["Ir", 13.4, -7.66, -1.91], ["Ir", 15.32, -5.74, -1.92], ["Ir", 17.24, -3.83, -1.92], ["Ir", 7.66, -15.33, 0.0], ["Ir", 9.57, -13.41, 0.0], ["Ir", 11.49, -11.5, 0.0], ["Ir", 13.4, -9.58, 0.0], ["Ir", 15.32, -7.66, 0.0], ["Ir", 17.24, -5.75, 0.0], ["Ir", 13.41, -11.5, 1.92], ["Ir", 15.31, -9.58, 1.91], ["Ir", 17.24, -7.67, 1.93], ["Ir", 3.82, -7.67, -7.65], ["Ir", 5.76, -5.76, -7.68], ["Ir", 7.66, -3.82, -7.65], ["Ir", 5.74, -7.67, -5.75], ["Ir", 7.65, -5.74, -5.74], ["Ir", 9.58, -3.84, -5.75], ["Ir", 11.49, -1.91, -5.74], ["Ir", 13.42, 0.0, -5.72], ["Ir", 5.75, -9.59, -3.84], ["Ir", 7.66, -7.67, -3.84], ["Ir", 9.58, -5.75, -3.83], ["Ir", 11.48, -3.84, -3.83], ["Ir", 13.43, -1.9, -3.83], ["Ir", 5.74, -11.5, -1.91], ["Ir", 7.66, -9.58, -1.92], ["Ir", 9.58, -7.66, -1.92], ["Ir", 11.49, -5.75, -1.91], ["Ir", 13.41, -3.83, -1.92], ["Ir", 15.31, -1.89, -1.93], ["Ir", 7.66, -11.49, 0.01], ["Ir", 9.58, -9.58, 0.0], ["Ir", 11.49, -7.66, 0.0], ["Ir", 13.41, -5.75, 0.0], ["Ir", 15.32, -3.84, 0.01], ["Ir", 7.66, -13.41, 1.93], ["Ir", 9.57, -11.5, 1.92], ["Ir", 11.49, -9.57, 1.92], ["Ir", 13.4, -7.66, 1.92], ["Ir", 15.33, -5.75, 1.92], ["Ir", 17.23, -3.83, 1.92], ["Ir", 13.41, -9.57, 3.84], ["Ir", 15.33, -7.67, 3.83], ["Ir", 17.23, -5.76, 3.83], ["Ir", 3.82, -5.76, -5.74], ["Ir", 5.74, -3.83, -5.74], ["Ir", 7.67, -1.93, -5.76], ["Ir", 3.82, -7.63, -3.83], ["Ir", 5.74, -5.74, -3.83], ["Ir", 7.65, -3.83, -3.83], ["Ir", 9.57, -1.91, -3.83], ["Ir", 11.49, 0.0, -3.82], ["Ir", 13.43, 1.89, -3.82], ["Ir", 5.75, -7.66, -1.92], ["Ir", 7.67, -5.76, -1.92], ["Ir", 9.57, -3.83, -1.91], ["Ir", 11.5, -1.93, -1.92], ["Ir", 13.41, -0.01, -1.93], ["Ir", 5.75, -9.58, 0.0], ["Ir", 7.66, -7.67, 0.0], ["Ir", 9.58, -5.74, 0.0], ["Ir", 11.49, -3.83, 0.0], ["Ir", 13.41, -1.91, 0.0], ["Ir", 15.31, 0.01, 0.0], ["Ir", 5.74, -11.48, 1.91], ["Ir", 7.66, -9.58, 1.92], ["Ir", 9.58, -7.66, 1.92], ["Ir", 11.49, -5.75, 1.92], ["Ir", 13.41, -3.83, 1.92], ["Ir", 15.33, -1.92, 1.91], ["Ir", 7.66, -11.49, 3.84], ["Ir", 9.58, -9.58, 3.85], ["Ir", 11.49, -7.66, 3.84], ["Ir", 13.41, -5.75, 3.84], ["Ir", 15.32, -3.84, 3.84], ["Ir", 13.39, -7.67, 5.78], ["Ir", 15.32, -5.74, 5.76], ["Ir", 17.24, -3.83, 5.74], ["Ir", 15.32, 1.89, -5.71], ["Ir", 3.82, -3.83, -3.81], ["Ir", 5.74, -1.91, -3.8], ["Ir", 7.66, 0.02, -3.82], ["Ir", 3.81, -5.75, -1.94], ["Ir", 5.72, -3.81, -1.91], ["Ir", 7.66, -1.91, -1.92], ["Ir", 9.55, 0.02, -1.91], ["Ir", 11.49, 1.91, -1.91], ["Ir", 13.4, 3.83, -1.91], ["Ir", 3.83, -7.65, -0.01], ["Ir", 5.76, -5.74, 0.01], ["Ir", 7.66, -3.83, 0.0], ["Ir", 9.56, -1.91, 0.0], ["Ir", 11.47, 0.02, 0.03], ["Ir", 13.38, 1.91, 0.02], ["Ir", 5.75, -7.66, 1.92], ["Ir", 7.67, -5.76, 1.91], ["Ir", 9.58, -3.83, 1.92], ["Ir", 11.49, -1.91, 1.92], ["Ir", 13.37, 0.01, 1.91], ["Ir", 5.75, -9.58, 3.84], ["Ir", 7.65, -7.66, 3.82], ["Ir", 9.58, -5.75, 3.84], ["Ir", 11.49, -3.82, 3.82], ["Ir", 13.4, -1.91, 3.83], ["Ir", 15.32, 0.0, 3.83], ["Ir", 5.76, -11.5, 5.78], ["Ir", 7.67, -9.6, 5.78], ["Ir", 9.59, -7.67, 5.78], ["Ir", 11.49, -5.78, 5.78], ["Ir", 13.4, -3.84, 5.75], ["Ir", 15.32, -1.92, 5.75], ["Ir", 13.39, -5.78, 7.67], ["Ir", 15.34, -3.81, 7.66], ["Ir", 1.94, -3.82, -1.92], ["Ir", 5.71, -0.02, -1.89], ["Ir", 3.82, -3.79, -0.01], ["Ir", 5.66, -1.89, 0.0], ["Ir", 7.64, 0.02, -0.01], ["Ir", 9.57, 1.91, 0.0], ["Ir", 11.5, 3.8, 0.02], ["Ir", 3.83, -5.75, 1.92], ["Ir", 5.72, -3.8, 1.91], ["Ir", 7.64, -1.93, 1.93], ["Ir", 9.58, 0.02, 1.91], ["Ir", 3.84, -7.66, 3.83], ["Ir", 5.74, -5.74, 3.83], ["Ir", 7.66, -3.83, 3.83], ["Ir", 9.57, -1.91, 3.83], ["Ir", 11.49, 0.02, 3.81], ["Ir", 5.76, -7.67, 5.75], ["Ir", 7.66, -5.74, 5.74], ["Ir", 9.58, -3.84, 5.75], ["Ir", 11.49, -1.93, 5.75], ["Ir", 5.81, -9.61, 7.69], ["Ir", 7.67, -7.69, 7.69], ["Ir", 9.59, -5.78, 7.67], ["Ir", 2.0, -1.88, 0.01], ["Ir", 5.75, 1.9, -0.01], ["Ir", 1.93, -3.8, 1.9], ["Ir", 5.7, -0.03, 1.88], ["Ir", 3.82, -3.8, 3.8], ["Ir", 3.84, -5.76, 5.76], ["Ir", 3.83, -7.66, 7.67], ["Ir", 0.02, -0.01, 0.0]]}, "run_times": ["relaxations with the learned potential PET-MAD, and not DFT, 4 runs (208 atoms): 27 to 32 s each on 4 vCPUs (AMD EPYC).", "PBEsol test for moments, in VASP, 3 runs (208 atoms): 2,967 to 5,900 s each on 32 vCPUs (AMD EPYC, Intel Xeon).", "PBEsol relaxation, in VASP, 4 runs (208 atoms): 1,807 to 4,904 s each on 32 vCPUs (AMD EPYC, Intel Xeon).", "r²SCAN single point with optical matrix elements, in VASP, 6 runs (208 atoms): 3,081 to 10,154 s each on 32 vCPUs (AMD EPYC, Intel Xeon).", "PBEsol single point with optical matrix elements, in VASP, 6 runs (208 atoms): 2,370 to 10,327 s each on 32 vCPUs (AMD EPYC, Intel Xeon).", "LDA single point with optical matrix elements, in VASP, 6 runs (208 atoms): 1,721 to 6,690 s each on 32 vCPUs (AMD EPYC, Intel Xeon)."]}